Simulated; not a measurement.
{"formula": "Ru", "space_group": "P6_3/mmc", "property": "surface energy and work function", "of": {"face": "(0 0 0 1)", "termination": "Ru, with Ru at 2.13 Å beneath it as cut"}, "method": {"name": "r²SCAN on a slab", "program": "dft", "known_error": "In our r²SCAN tests, work functions were 0.2 eV too low on average and up to 0.7 (37 faces of 16 crystals), and five elements' mean surface energies within 21% of measurement; compounds' are untested."}, "notes": ["The surface stress is rough: in our test on one face of a metal, it went from 0.8 to 1.9 N/m with the mesh and the thickness.", "The cut breaks 47.4 Ru–Ru (2.64 Å) bonds per nm², for the two new faces together.", "The slab is bare and stoichiometric. A learned potential (PET-OMat) chose its cut and starting positions, from which r²SCAN relaxed it. A reconstruction may have been missed, and no other thickness was tried."], "structure": {"cell": {"a": 2.704, "c": 4.261}, "sites": [["Ru", "2c", "1/3", "2/3", 0.25]], "relaxed_in": "r²SCAN", "starting_structure": "a measured one from the Crystallography Open Database", "slab": {"atoms": 8, "thickness_A": 17.0, "surface_cell": {"a": 2.7, "b": 2.7, "gamma": 120.0}}}, "values": {"surface_energy_J_per_m2": 2.84, "work_function_eV": 5.01, "tensile_surface_stress_averaged_over_directions_N_per_m": 3.7, "outer_atoms_move_out_from_slab_middle_A": {"Ru": -0.07}}, "measured": ["The measured work function is 5.4 eV, on the (0001) face (quoted by Jiang et al., arXiv:0901.1101, 2009).", "A measured value depends on the face, and on how clean and flat the surface was.", "Measured: work function 5.52 eV (single crystal, (0001) face, photoemission).", "Measured: work function 5.4 eV (hcp, single crystal, (0001) face)."], "ground_state": {"method": "r²SCAN", "program": "dft", "energy_above_hull_meV_per_atom": 0, "magnetic_order": "none"}, "run_times": {"this_property": ["The learned potential PET-OMat, screening and relaxations of candidate slabs, 3 runs (at most 112 atoms): from 16 s (1 face) to 64 s (12 faces) on 16 vCPUs (AMD EPYC), summing to 1.7 min.", "r²SCAN relaxation in a fixed cell (8 atoms, 196 k-points, cell with vacuum, 4 steps): 13 s on 4 vCPUs (AMD EPYC).", "r²SCAN relaxation in a fixed cell, 2 runs (cell with vacuum): 22 s (14 atoms, 126 k-points, 3 steps) and 64 s (16 atoms, 112 k-points, 4 steps) on 16 vCPUs (AMD EPYC).", "r²SCAN single point, 4 runs: from 2 s (2 atoms, 6,400 k-points) to 21 s (2 atoms, 7,040 k-points) on 4 vCPUs (AMD EPYC), summing to 40 s.", "r²SCAN single point, 2 runs (cell with vacuum): 14 s (14 atoms, 260 k-points) and 31 s (16 atoms, 220 k-points) on 16 vCPUs (AMD EPYC).", "Together these used 65 vCPU-minutes.", "These runs were for 3 cuts of its faces together."]}}